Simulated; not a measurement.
{"formula": "Mg4WRh5", "space_group": "P4/mmm", "property": "plasma frequency and Fermi velocity", "method": {"name": "r²SCAN", "program": "The DFT code and BoltzTraP2 26.3.1", "known_error": "In our tests on 28 metals, its plasma frequencies missed the measured ones by 13% in the median and were mostly too high, most of all in the magnets Fe and FeSn, at 1.7 and 2.6 times the measured."}, "notes": ["BoltzTraP2 interpolated the bands from 904 irreducible k-points. The sums over the Fermi surface are at 300 K, without spin–orbit coupling. The plasma frequency is Drude's, unscreened. All electrons are taken to have one mean free path λ, which isn't calculated. Correlations that make electrons heavier are left out."], "structure": {"cell": {"a": 3.032, "c": 15.956}, "sites": [["Mg", "2g", 0, 0, 0.2076], ["Mg", "2g", 0, 0, 0.4022], ["W", "1a", 0, 0, 0], ["Rh", "1d", 0.5, 0.5, 0.5], ["Rh", "2h", 0.5, 0.5, 0.1008], ["Rh", "2h", 0.5, 0.5, 0.3033]], "relaxed_in": "r²SCAN", "starting_structure": "a calculated one from the Alexandria database"}, "values": {"plasma_frequency_eV": 5.11, "rms_fermi_velocity_1e5_m_per_s": 5.31, "resistivity_times_mean_free_path_1e-16_ohm_m2": 10.5, "lowest_plasma_frequency_eV": 3.65, "highest_plasma_frequency_eV": 5.7, "resistivity_times_mean_free_path_along_best_axis_1e-16_ohm_m2": 8.41, "resistivity_times_mean_free_path_along_worst_axis_1e-16_ohm_m2": 20.6}, "ground_state": {"method": "r²SCAN", "program": "dft", "energy_above_hull_meV_per_atom": 102, "magnetic_order": "none"}, "notes_on_the_results": {"notes": ["The plasma frequency is 5.70 eV in the ab plane and 3.65 along c, with a root mean square of 5.11. On their own k-mesh, these sums have 0.52 states per eV and atom at the Fermi level.", "The resistivity times λ is 8.41 × 10⁻¹⁶ Ω m² in the ab plane and 20.6 along c, with a harmonic mean of 10.5."]}, "run_times": {"this_property": ["r²SCAN single point with band energies (10 atoms, 324 k-points, bands at 63 k-points): 26 s on 4 vCPUs (Intel Xeon).", "r²SCAN single point with band energies, 6 runs (10 atoms, 324 k-points): from 10 s (bands at 904 k-points) to 24 s (bands at 320 k-points) on 16 vCPUs, summing to 1.8 min.", "BoltzTraP2, band interpolation and Boltzmann transport, 4 runs (10 atoms): from 6 s (11 bands, 63 irreducible k-points) to 11 s (12 bands, 904 irreducible k-points) on 4 vCPUs (Intel Xeon), summing to 32 s.", "Together these used 33 vCPU-minutes."]}}